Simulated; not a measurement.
{"formula": "Cu2GeS3", "space_group": "Cc", "property": "an insulator's quasiparticle gap, as photoemission measures it", "method": {"name": "G₀W₀, starting from the crystal as relaxed in r²SCAN", "program": "dft", "settings": {"start": "PBE"}, "as_run": ["G₀W₀ from PBE, by the DFT code, on the structure that r²SCAN relaxed in the DFT code, with the screening's full dependence on frequency and without spin–orbit coupling or phonons."], "by_quantity": ["band gap, least direct gap: G₀W₀ from PBE"], "in_general": "One step of many-body perturbation theory corrects a starting functional's band edges for screened exchange and correlation. Excitons, phonons and spin–orbit coupling, which usually lower absorption edges, are left out. Started from r²SCAN it averaged 0.1 eV above 24 simple solids' measured gaps, and started from HSE06 0.3, scattering by 0.2. Those tests extrapolated the basis, where this calculation takes the DFT code's correction for it, and their errors needn't hold where compact d or f levels form a band edge. The DFT code calculates the quasiparticle levels. Our own scripts extrapolate them in k-points, apply the DFT code's correction for the incomplete basis, interpolate the corrections onto the crystal's denser bands, and for heavy atoms may estimate spin–orbit coupling from its effect in r²SCAN.", "caveats": ["One step of GW depends on its start. From PBE it usually leaves gaps too narrow, most with shallow filled d levels, or where it more than doubles PBE's gap."]}, "notes": ["G₀W₀ from PBE, by the DFT code, on the structure that r²SCAN relaxed in the DFT code, with the screening's full dependence on frequency and without spin–orbit coupling or phonons."], "caution": "Some of these results are doubtful; see the notes after them.", "values": {"band_gap_by_G₀W₀_from_PBE_in_eV": 0.73, "least_direct_gap_by_G₀W₀_from_PBE_in_eV": 0.73, "excess_of_the_least_direct_gap_over_the_band_gap_by_G₀W₀_from_PBE_in_eV": 0}, "structure": {"cell": {"a": 6.423, "b": 11.211, "c": 6.443, "beta": 109.05}, "sites": [["Cu", "4a", 0, 0.0848, 0], ["Cu", "4a", 0.0043, 0.2521, 0.4993], ["Ge", "4a", 0.02, 0.4126, 0.0186], ["S", "4a", 0.3796, 0.0824, 0.1328], ["S", "4a", 0.3807, 0.2471, 0.6259], ["S", "4a", 0.384, 0.4155, 0.1243]], "relaxed_in": "r²SCAN", "starting_structure": "a calculated one from the Materials Project"}, "notes_on_the_results": {"notes": ["Band gap by G₀W₀: 0.73 eV, direct, at Γ.", "In PBE, G₀W₀'s two edge states lie 0.20 eV apart. With bare exact exchange in place of PBE's exchange and correlation they would lie 6.4 eV apart, so screening takes back 5.7 eV. The quasiparticles' weights Z are 0.65 at the top and 0.69 at the bottom.", "Convergence: 64 k-points, with the screening and the empty bands cut off at 100 eV, give an unconverged 0.51 eV between the final edge states. Extrapolating the mesh, from 27 and 64 points, changes that by +0.03 eV. The DFT code's own correction for the incomplete basis, taken from two further runs on that finer mesh, one without it and one with it and with the program's own choice of bands and screening cutoff, changes those states' separation by +0.19 eV. The numerical error is about ±0.25 eV, mostly from the basis. That error's share from the basis isn't measured for this crystal, but is taken as 40% of the correction, and at least 0.25 eV.", "So narrow a gap in PBE screens too strongly, and one step of GW from it is unreliable. The compact d levels of Cu converge very slowly with the basis in GW, so where they form a band edge, the gap rests on the DFT code's correction for that basis, and may be off by a few tenths of an eV. Spin–orbit coupling changes r²SCAN's gap by under 0.02 eV."], "on_the_method": {"caveats": ["So narrow a gap in PBE screens too strongly, and one step of GW from it is unreliable. The compact d levels of Cu converge very slowly with the basis in GW, so where they form a band edge, the gap rests on the DFT code's correction for that basis, and may be off by a few tenths of an eV.", "The numerical error is about ±0.25 eV, mostly from the basis. That error's share from the basis isn't measured for this crystal, but is taken as 40% of the correction, and at least 0.25 eV."], "uncertainty_of_the_calculation": {"band gap": "0.25 eV"}}}, "run_times": {"this_calculation": ["G₀W₀@PBE quasiparticle energies with their ground state (12 atoms, 3×3×3 k-mesh, 568 bands, 100 eV screening cutoff): 4.5 min on 16 vCPUs (Intel Xeon).", "G₀W₀@PBE quasiparticle energies with their ground state (12 atoms, 4×4×4 k-mesh, 568 bands, 100 eV screening cutoff): 23 min on 60 vCPUs (AMD EPYC).", "G₀W₀@PBE quasiparticle energies without the basis correction, with their ground state (12 atoms, 4×4×4 k-mesh, 568 bands, 100 eV screening cutoff): 3.7 min on 16 vCPUs (Intel Xeon).", "G₀W₀@PBE quasiparticle energies with the basis correction, with their ground state (12 atoms, 4×4×4 k-mesh, 365 bands, 100 eV screening cutoff): 3.9 min on 16 vCPUs (Intel Xeon).", "r²SCAN single point with band energies, 2 runs (12 atoms, 108 k-points): 13 s (bands at 1 k-point) and 20 s (bands at 27 k-points) on 4 vCPUs (AMD EPYC).", "r²SCAN+SOC single point with band energies (12 atoms, 80 k-points, with a search for the band edges over many further k-points): 22 s on 16 vCPUs (AMD EPYC).", "Together these used 26 vCPU-hours."]}}